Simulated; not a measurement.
{"formula": "CdS", "space_group": "Fm-3m", "property": "surface energy and band edges", "of": {"face": "(1 0 0)", "termination": "CdS, with CdS at 2.73 Å beneath it as cut"}, "method": {"name": "r²SCAN on a slab, with HSE06 for the band edges that are marked so", "program": "dft", "known_error": "In our tests on ten faces, ionisation energies were on average 0.4 eV off in HSE06 and 0.8 in r²SCAN, and up to 1.1 and 1.7 too low (MgO), and seven faces' affinities 0.3 and 0.4 eV off on average, and up to 0.9 and 1.2; the surface energy is untested."}, "notes": ["The cut breaks 13.5 Cd–S (2.73 Å) bonds per nm², for the two new faces together.", "The slab is bare and stoichiometric. A learned potential (PET-OMat) chose its cut and starting positions, from which r²SCAN relaxed it, with its middle held. A reconstruction may have been missed.", "The remaining notes are on the crystal's structure and ground state.", "A real form can lie above another if it is made at high pressure or temperature. DFT can also misrank two forms, as r²SCAN puts rutile above anatase, and hcp Co above bcc."], "caution": "The crystal's structure or ground state is in some doubt; see the notes after the results.", "structure": {"cell": {"a": 5.453}, "sites": [["Cd", "4a", 0, 0, 0], ["S", "4b", 0.5, 0.5, 0.5]], "relaxed_in": "r²SCAN", "starting_structure": "a calculated one from the Materials Project", "slab": {"atoms": 32, "thickness_A": 21.8, "surface_cell": {"a": 3.86, "b": 7.71, "gamma": 90.0}}}, "values": {"surface_energy_J_per_m2": 0.37, "ionisation_energy_eV": 5.47, "electron_affinity_eV": 4.72, "ionisation_energy_hse06_eV": 5.78, "electron_affinity_hse06_eV": 4.55, "gap_at_face_eV": 0.75, "tensile_surface_stress_averaged_over_directions_N_per_m": 0.6, "outer_atoms_move_out_from_slab_middle_A": {"Cd": -0.1, "S": 0.1}}, "measured": ["Measured on CdS (P63mc): electron affinity 4.5 eV (approximate value).", "Measured on CdS (P63mc): electron affinity 4.5 eV.", "Measured on CdS (P63mc): ionisation energy 7.21 eV.", "Measured on CdS (P63mc): ionisation energy 7.26 eV (photoemission)."], "ground_state": {"method": "r²SCAN", "program": "dft", "energy_above_hull_meV_per_atom": 80, "magnetic_order": "none"}, "notes_on_the_results": {"notes": ["Relaxing doubles the face's cell.", "The remaining notes are on the crystal's structure and ground state.", "The crystal lies 80 meV per atom above another structure of this formula, a measured one (COD 1011054) in space group P6_3mc.", "At its size, the gap in r²SCAN is typically 20 to 40% too narrow, by our tests, and can be under half the real one."]}, "run_times": {"this_property": ["The learned potential PET-OMat, first guess at the structure, which DFT may not use (2 atoms): 8 s on 4 vCPUs (AMD EPYC).", "The learned potential PET-OMat, screening and relaxations of candidate slabs, 3 runs (at most 128 atoms): from 20 s (1 face) to 86 s (7 faces) on 16 vCPUs (AMD EPYC), summing to 2.4 min.", "r²SCAN relaxation in a fixed cell, 6 runs (cell with vacuum): from 12 s (20 atoms, 24 k-points, 5 steps) to 49 s (52 atoms, 12 k-points, 6 steps) on 16 vCPUs (AMD EPYC), summing to 2.5 min.", "r²SCAN single point, 7 runs (cell with vacuum): from 11 s (24 atoms, 32 k-points) to 37 s (52 atoms, 20 k-points) on 16 vCPUs (AMD EPYC), summing to 2.2 min.", "r²SCAN single point, 5 runs: from 8 s (4 atoms, 440 k-points) to 16 s (24 atoms, 15 k-points, cell with vacuum) on 4 vCPUs (AMD EPYC), summing to 61 s.", "r²SCAN single point with band energies, 3 runs (cell with vacuum): from 28 s (28 atoms, 40 k-points, bands at 26 k-points) to 62 s (52 atoms, 20 k-points, bands at 20 k-points) on 16 vCPUs (AMD EPYC), summing to 2.1 min.", "r²SCAN single point with band energies, 2 runs (2 atoms, bands at 1 k-point): 4 s (7×7×7 k-mesh) and 4 s (432 k-points) on 4 vCPUs (AMD EPYC).", "HSE06 single point with band energies (2 atoms, 7×7×7 k-mesh, bands at 3 k-points): 5 s on 16 vCPUs (AMD EPYC).", "HSE06 single point, 3 runs (cell with vacuum): from 2.4 min (20 atoms, 15 k-points) to 26 min (36 atoms, 9 k-points) on 16 vCPUs (AMD EPYC), summing to 32 min.", "Together these used 11 vCPU-hours.", "These runs were for 3 cuts of its faces together."]}}